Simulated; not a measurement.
{"formula": "Ca2Pd6P3", "space_group": "P-62m", "property": "orbital make-up of the electronic states", "method": {"name": "r²SCAN, with Löwdin's projections of the states", "program": "our DFT code", "known_error": "In our tests on 61 crystals, our DFT code and VASP agreed within 0.05 eV on a centre and 1 point on a share nine times in ten, but another choice of orbitals often changes a share by 10 to 60% of itself, and typically moves a centre by 0.1 eV, or by 0.3 for an early metal's d and 0.7 for a metal's p."}, "notes": ["Our DFT code projects the states on free atoms' orbitals, made orthogonal by Löwdin's method, and our own script averages over energy, so counts and shares are approximate.", "A shell's centre is the mean energy of the middle 80% of its filled states, over all its element's atoms, and its marks are the means around their 10% and 90% points. Its count includes its share of the bonds, so a formally empty shell has one too.", "Energies are from the Fermi level, and states are counted down to −12 eV, or −17 for P 3p. A shell may have gaps between its marks, so its centre is a mean and needn't be a level. Weight in a distant band can pull a mark far out, and the centre too.", "Densities of states are of both spins, and are converged to about 5%, except beside narrow peaks and in dips. Those at the Fermi level are averaged over about 0.1 eV, so beside a steep edge they take in its tail.", "The rest of the states lies in shells that aren't named, such as most elements' outer s, or in no orbital, as between the atoms. Most metals' empty p shells aren't projected on, so their neighbours' counts and shares take in part of that weight.", "The empty d shell of Ca is projected on for the shares, and not for the counts.", "The d shell of Ca is wide enough to take in part of the neighbours' states, so its weight at the Fermi level can be too high."], "values": {"filled_shells": {"Pd 4d": {"electrons_per_atom": 9.3, "centre_eV": -3.44, "lower_mark_eV": -5.5, "upper_mark_eV": -1.6}, "P 3p": {"electrons_per_atom": 3.9, "centre_eV": -4.32, "lower_mark_eV": -6.2, "upper_mark_eV": -0.8}}, "states_at_the_fermi_level_per_eV_per_atom": 0.24, "mean_states_per_eV_per_atom_in_ranges_from_the_fermi_level": {"−1.5 to 0 eV": 0.51, "−0.3 to 0 eV": 0.23, "0 to 0.3 eV": 0.35, "0 to 1.5 eV": 0.39}, "shares_at_the_fermi_level_percent": {"Pd 4d": 41, "P 3p": 28, "Ca 3d": 12, "the rest": 18}, "states_at_the_fermi_level_per_eV_per_atom_of_its_element": {"Ca 3d": 0.16, "Pd 4d": 0.18, "P 3p": 0.25}}, "structure": {"cell": {"a": 7.188, "c": 4.229}, "sites": [["Ca", "2c", "1/3", "2/3", 0], ["Pd", "3f", 0.2179, 0, 0], ["Pd", "3g", 0.6966, 0, 0.5], ["P", "3g", 0.3666, 0, 0.5]], "relaxed_in": "r²SCAN", "starting_structure": "a calculated one from the Open Quantum Materials Database"}, "ground_state": {"method": "r²SCAN", "program": "our DFT code", "energy_above_hull_meV_per_atom": 14, "magnetic_order": "none"}, "notes_on_the_results": {"notes": ["Within 1.5 eV of the Fermi level the density of states, per eV and atom and averaged over about 0.1 eV, is highest (0.99) at the lower end of that range. Within 1.5 eV of the Fermi level it is lowest (0.16) at the upper end of that range."]}, "run_times": {"this_property": ["Our DFT code, r²SCAN single point with density of states, 2 runs (11 atoms, 324 k-points, 1,936-point k-mesh for the density of states): 30 to 32 s each on 16 vCPUs (AMD EPYC).", "Of these, the runs added for the analysis of the shells (methods run: r²SCAN) used 8.5 vCPU-minutes.", "Of these, the runs added for the analysis of the Fermi level (methods run: r²SCAN) used 8.0 vCPU-minutes.", "A calculation may also rest on runs that weren't added for it."]}}